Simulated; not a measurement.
{"material": "Pbam Ti₉Se₂(010) on Pm-3m Ni₃Si(100)", "family": "joints between two conductors", "design": {"substrate": "Ni3Si", "film": "Ti9Se2", "fit": 1}, "method": "One abrupt interface between two stoichiometric slabs in vacuum, at 0 K, with the film strained to the substrate. Indices are on the axes of each space group's standard setting. Each crystal was relaxed beforehand in r²SCAN+rVV10 in VASP. The learned potential PET-MAD ranked its faces and endings, and with D3 chose the arrangement, and but for magnetic metals and some other magnets set the film's thinning and inner displacements and each slab's far face, which DFT holds as they are. r²SCAN+rVV10 in our DFT code (PAW, 480 eV, dipole correction) relaxed up to 6 Å on each side of the interface, and the same atoms of each slab alone, for up to three pairs of endings. The values are those of the pair with the highest work of separation less the cost of its two cuts, which is the potential's less what the bare slabs gain in DFT.", "check_against_measurements": {"summary": "The works were compared with published values for 30 pairs. The 6 pairs of solid elements, whose values rest on estimated surface energies, were 0.27 J/m² off (root mean square), but the 24 of a metal on a carbide, nitride or boride, mostly measured as liquid drops and then raised by 28% (the median by which the solid metals' calculated surface energies exceed their liquids' measured surface tensions), were 1.3 J/m² too high on average, and their differences hardly beat predicting none (1.15 against 1.26 J/m²). The work functions of 41 faces, nearly all of elements, were 0.31 eV off, and 0.11 eV too low on average. Works between other compounds, and the distance, are unchecked. About a fifth of the library was added after this comparison: most of its magnets, ordered alloys and semimetals, every crystal of over 24 atoms, and those with Pr, Nd or a noble gas.", "properties": {"work of separation": {"bar": "missed, with an error in a change of 1.18 J/m², against a bar of 0.45 and 1.44 for predicting no change", "least_change_taken_as_resolved": "1.45 J/m²"}, "contact potential": {"bar": "missed, with an error in a change of 0.41 eV, against a bar of 0.30 and 0.82 for predicting no change", "least_change_taken_as_resolved": "0.45 eV"}}}, "warnings": ["Nothing tests how far the two crystals would react in time, or whether this interface could be grown. Other faces, endings or oxygen contents can give very different values."], "substrate": {"formula": "Ni3Si", "space_group": "Pm-3m", "lattice_lengths_A": [3.458, 3.458, 3.458], "face": "(100)", "cells_in_the_ending": 1, "outer_planes_before_relaxing": "Ni₂, NiSi at 1.7 Å", "on_the_relaxed_bare_face": "each element's outermost atom lies at a depth of 0.0 Å for Ni and 1.6 Å for Si", "bare_work_function_eV": 5.05}, "film": {"formula": "Ti9Se2", "space_group": "Pbam", "lattice_lengths_A": [6.796, 15.381, 3.469], "face": "(010)", "cells_in_the_ending": 1, "outer_planes_before_relaxing": "TiSe, Ti at 1.1 Å, Ti at 2.0 Å, Ti at 2.4 Å", "on_the_relaxed_bare_face": "each element's outermost atom lies at a depth of 0.0 Å for Se and 0.3 Å for Ti", "note": "The lattice lengths are the unstrained crystal's, and the bare levels the strained film's.", "bare_work_function_eV": 4.04}, "fit": "1 cell of Ti₉Se₂(010) on 2 of Ni₃Si(100), with [001] along [010], in 23.9 Å² and 54 atoms; the film is strained by +1.8% and −0.3% in the plane and −0.5% along its normal", "values": {"work_of_separation_J_per_m2": 4.0, "shortest_distance_across_A": 2.34, "contact_potential_eV": -1.01}, "standard_errors": {}, "definitions": {"work_of_separation_J_per_m2": "The energy to part the interface into two relaxed slabs, with the film still strained.", "shortest_distance_across_A": "The shortest distance between an atom of the substrate and one of the film.", "contact_potential_eV": "The film's work function less the substrate's, on the bare faces that join."}, "search": ["the learned potential PET-MAD, with D3's dispersion, relaxed 32 placings of 2 pairs of endings, and has a work of separation of 4.15 J/m² for this one", "Ni₃Si ends, before relaxing and in one cell of its face, in Ni₂, NiSi at 1.7 Å", "Ti₉Se₂ ends, before relaxing and in one cell of its face, in TiSe, Ti at 1.1 Å, Ti at 2.0 Å, Ti at 2.4 Å"], "other_endings": ["in the same DFT with Ni₃Si ending in NiSi, Ni₂ at 1.7 Å, which ranks 0.84 J/m² behind: contact potential −0.44 eV and work of separation 3.13 J/m², with a bare work function of 4.48 eV for Ni₃Si and Se–Ni nearest across (its joined cell's furthest atom, of Ti, moved 0.60 Å)"], "bonding": "shortest distance across 2.34 Å (Se–Ni, the film's atom first); contacts within 1.17 times their covalent radii and 0.7 Å of both atoms' shortest: Se–Ni 12.5 per nm² at 2.34–2.74 Å, Ti–Ni 33.5 per nm² at 2.54–2.78 Å", "structure": {"cell_A": [[3.458, 0.0, 0.0], [0.0, 6.916, 0.0], [0.0, 0.0, 40.96]], "symbols": "Ni Si Ni Ni Ni Si Ni Ni Ni Si Ni Ni Ni Si Ni Ni Ni Si Ni Ni Ni Si Ni Ni Ni Si Ni Ni Ni Si Ni Ni Ti Se Ti Ti Ti Ti Ti Ti Ti Se Ti Ti Se Ti Ti Ti Ti Ti Ti Ti Se Ti", "substrate_atoms": 32, "positions_from_the_learned_potential_A": [[1.73, 1.73, 6.79], [0.0, 0.0, 6.92], [3.46, 1.73, 8.54], [1.73, 0.0, 8.54], [1.73, 1.73, 10.27], [0.0, 0.0, 10.28], [0.0, 1.73, 11.99], [1.73, 0.0, 11.99], [1.73, 1.73, 13.72], [0.0, 0.0, 13.72], [3.46, 1.73, 15.44], [1.73, 0.0, 15.41], [1.73, 1.65, 17.16], [0.0, 0.0, 17.2], [3.46, 1.68, 18.9], [1.73, 6.91, 19.04], [1.73, 5.19, 6.79], [0.0, 3.46, 6.92], [3.46, 5.19, 8.54], [1.73, 3.46, 8.54], [1.73, 5.19, 10.27], [0.0, 3.46, 10.28], [0.0, 5.19, 11.99], [1.73, 3.46, 11.99], [1.73, 5.19, 13.72], [0.0, 3.46, 13.72], [3.46, 5.18, 15.44], [1.73, 3.46, 15.46], [1.73, 5.27, 17.14], [0.0, 3.43, 17.14], [0.0, 5.21, 18.83], [1.73, 3.46, 18.7], [1.72, 5.55, 33.99], [3.45, 0.64, 34.17], [3.45, 3.37, 33.32], [1.72, 1.32, 32.38], [3.45, 5.94, 31.96], [1.72, 3.99, 31.32], [3.45, 2.13, 30.34], [1.73, 6.81, 29.99], [3.45, 4.76, 29.11], [3.45, 0.49, 28.2], [1.72, 2.51, 28.03], [1.72, 5.98, 26.78], [3.45, 3.95, 26.62], [3.45, 1.3, 25.7], [1.73, 3.35, 24.86], [3.45, 5.62, 24.49], [1.72, 0.47, 23.28], [3.46, 2.44, 23.0], [1.72, 4.75, 22.51], [3.45, 6.66, 20.99], [3.45, 3.98, 20.8], [1.73, 1.99, 20.74]], "relaxed_positions_A": [[1.73, 1.73, 6.79], [0.0, 0.0, 6.92], [3.46, 1.73, 8.54], [1.73, 0.0, 8.54], [1.73, 1.73, 10.27], [0.0, 0.0, 10.28], [0.0, 1.73, 11.99], [1.73, 0.0, 11.99], [1.73, 1.73, 13.72], [0.0, 0.0, 13.72], [3.46, 1.73, 15.45], [1.73, 0.01, 15.41], [1.73, 1.64, 17.18], [-0.0, -0.01, 17.21], [3.46, 1.65, 18.93], [1.73, 6.88, 19.09], [1.73, 5.19, 6.79], [0.0, 3.46, 6.92], [3.46, 5.19, 8.54], [1.73, 3.46, 8.54], [1.73, 5.19, 10.27], [0.0, 3.46, 10.28], [0.0, 5.19, 11.99], [1.73, 3.46, 11.99], [1.73, 5.19, 13.72], [0.0, 3.46, 13.72], [3.46, 5.18, 15.44], [1.73, 3.46, 15.47], [1.73, 5.27, 17.15], [-0.0, 3.42, 17.15], [-0.0, 5.2, 18.84], [1.73, 3.46, 18.73], [1.72, 5.59, 34.03], [3.45, 0.68, 34.21], [3.45, 3.41, 33.36], [1.72, 1.36, 32.42], [3.46, 5.98, 32.0], [1.73, 4.03, 31.36], [3.45, 2.17, 30.38], [1.73, 6.85, 30.03], [3.46, 4.8, 29.15], [3.46, 0.53, 28.24], [1.73, 2.55, 28.07], [1.73, 6.02, 26.82], [3.46, 3.99, 26.66], [3.45, 1.34, 25.74], [1.73, 3.37, 24.87], [3.46, 5.67, 24.5], [1.73, 0.46, 23.33], [3.46, 2.4, 23.07], [1.73, 4.76, 22.52], [3.46, 6.64, 20.93], [3.46, 3.92, 20.8], [1.73, 1.99, 20.8]], "largest_force_eV_per_A": 0.046}, "run_times": ["structure search with the learned potential PET-MAD and D3 (54 atoms): 137 s on 16 vCPUs (AMD EPYC).", "r²SCAN+rVV10 relaxation of a slab in our DFT code, 5 runs (22 to 54 atoms): 27 to 249 s each on 16 vCPUs (AMD EPYC, Intel Xeon).", "r²SCAN+rVV10 single point of a slab in our DFT code, 5 runs (22 to 54 atoms): 37 to 296 s each on 16 vCPUs (Intel Xeon)."]}